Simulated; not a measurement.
{"formula": "BaMg7Zn5", "space_group": "Imm2", "property": "optical response and colour of a metal", "method": {"name": "r²SCAN", "program": "dft", "known_error": "In our tests on 21 metals, its reflectance near 633 nm missed the measured one by 4 percentage points in the median, but by 19 to 28 in copper, TiN and AuAl₂, and in an earlier test by 38 in VN."}, "notes": ["The spectrum is that of independent particles, without local fields or spin–orbit coupling. The free electrons' damping isn't calculated, but taken as 0.1 eV. The transitions between bands are smeared by 0.1 eV, and their lifetimes, which would smooth peaks and dips, are left out.", "A reflectance is a flat surface's at normal incidence, and the colour is that of its mirror reflection in daylight. They and ε are means over polarisations. The film is free-standing and has that mean ε, and the sunlight is AM1.5G. The sphere is far smaller than the wavelength, and a value for a range is a mean over photon energy.", "The lowest plasmon is taken as the first energy at which ε₁ rises through zero with an ε₂ under 2, or under 5 if that zero is sharp. The strongest peak of energy loss can lie far higher. Over 8 eV ε₁ often grazes zero, so the plasmon can be many eV wide, and another zero could have counted. Its energy hasn't been tested against measurement."], "structure": {"cell": {"a": 5.446, "b": 9.847, "c": 9.939}, "sites": [["Ba", "2a", 0, 0, 0], ["Mg", "2a", 0, 0, 0.3445], ["Mg", "2a", 0, 0, 0.6413], ["Mg", "2b", 0, 0.5, 0.2692], ["Mg", "4d", 0, 0.2854, 0.4991], ["Mg", "4d", 0, 0.3531, 0.9908], ["Zn", "2b", 0, 0.5, 0.7196], ["Zn", "8e", 0.2486, 0.2554, 0.7471]], "relaxed_in": "r²SCAN", "starting_structure": "a calculated one from the Alexandria database"}, "values": {"unscreened_plasma_energy_of_free_electrons_eV": 4.29, "least_unscreened_plasma_energy_over_polarisations_eV": 3.6, "polarisation_of_plasmon_and_onset": "along a", "lowest_plasmon_eV": 10.96, "interband_onset_eV": null, "reflectance_percent": {"450 nm": 77, "550 nm": 80, "633 nm": 79, "650 nm": 79}, "permittivity_at_633_nm": {"ε1": -26, "ε2": 23}, "interband_ε2": {"0.5 eV": 121, "0.75 eV": 85, "1 eV": 58, "1.25 eV": 58, "1.5 eV": 45, "2 eV": 21, "3 eV": 7.8, "5 eV": 1.9}, "plasmonic_quality_−ε1/ε2_at_633_nm": 1.1, "colour_CIELAB": {"L*": 91, "a*": -1, "b*": 2, "C*": 2}, "sunlight_absorbed_by_an_opaque_piece_percent": 22, "daylight_through_a_10_nm_film_percent": 18, "width_of_hyperbolic_range_eV": 0.0, "absorption_of_a_small_sphere_in_water_um2_per_um3": {"400 to 700 nm": 9.9, "700 to 1350 nm": 2.3}, "mean_interband_ε2_from_800_to_2500_nm": 69}, "ground_state": {"method": "r²SCAN", "program": "dft", "energy_above_hull_meV_per_atom": 34, "magnetic_order": "none"}, "notes_on_the_results": {"notes": ["The free electrons' plasma energy is 4.29 eV (5.3 along a, 3.7 along b and 3.6 along c). The plasmon is given for light polarised along a, where the crystal conducts best. With the transitions between bands, the lowest plasmon lies at 10.96 eV, where that polarisation's ε₁ rises through zero and ε₂, with the free electrons' part, is 0.35.", "For light polarised along a, the ε₂ of the transitions between bands is already over 1 at 0.3 eV, the lowest energy that is looked at, so no onset is given. A clear window, in which it stays under 1 just above the plasmon, is looked for only where the plasmon lies under 5 eV.", "At 633 nm, depending on the polarisation, it reflects 81% along a, 79% along b and 77% along c, a contrast of 4 points.", "The absorption of a small sphere of it in water has no strong, clear peak between 0.5 and 5 eV, but rises to 212 μm² per μm³ by 5 eV. The sphere's plasmon needs ε₁ near −3.5 and a small ε₂."]}, "run_times": {"this_property": ["r²SCAN single point with independent-particle optics (13 atoms, 256 k-points, 128-point k-mesh for the optics, 154 bands, k·p interpolation between the k-points): 5.0 min on 4 vCPUs (Intel Xeon)."]}}